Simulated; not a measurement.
{"material": "amorphous SiO₂/largely crystalline HfO₂ with an oxide layer of 50% Li and 50% Ti", "family": "dipole layers between amorphous silica and largely crystalline hafnia", "design": {"dopant": "Li", "codopant": "Ti", "share": 50}, "added_cations_1e14_per_cm2": {"Li": 3.63, "Ti": 3.63}, "method": "Learned potentials made this structure. NEP89 quenched the two films, and PET-MAD relaxed them, and then, with every mass set to 25 u, melted the middle of the stack at 5000 K, held it at 3200 K for 4.5 ps, cooled it to 1400 K in 9 ps and then to 100 K, and relaxed it. r²SCAN at 500 eV (PAW, Γ point, dipole correction) then relaxed it for up to 12 steps, towards 0.12 eV/Å. Atoms tagged 0 stayed where the potentials put them, and those tagged 2 moved as one body. The undoped stacks' and crystalline oxides' values were calculated beforehand in the DFT code, with the same PAW files. A threshold shift is the vacuum step of a blank, which is the same stack with a layer of HfO₂, less this stack's.", "check_against_measurements": "This method missed its check: for six elements, differences between mean shifts were 0.32 V off, where 0.25 was allowed and predicting no change gives 0.44. That supports a large change's direction, and not its size. The other quantities are unchecked. No measured shift was compared for Li. Measured with Ti alone, in other stacks: about +0.25 V for 1 nm of its oxide (Maeng et al., Applied Physics Letters 96, 082905, 2010).", "limits": "There is no silicon channel, gate metal or fixed charge, and the layer was put at the interface by hand. The potentials have no explicit long-range electrostatics. PET-MAD's energies favour large dipoles more than r²SCAN's do, so it probably exaggerates differences between layers. The slab's free faces can set its gap. The melt's height is fixed by an assumed volume for each oxide, which the added thickness mostly repeats.", "note": "This is one small glass. Its step scatters from glass to glass by 0.6 to 1.2 V, depending on the layer, so only the mean of many is a prediction. A state's shares are as the DFT code divides it among the atoms, and another division would give other shares.", "zero_of_the_shifts": "The blank only adds HfO₂ to HfO₂, which should shift nothing, yet its vacuum step lies 0.26 ± 0.05 V from that of the stack with no layer, for an unknown cause. So the zero of these shifts is unsure by about that much, and those from the blank were mostly more negative than the measured ones.", "threshold_shift_of_all_cells_V": {"mean": -0.652, "standard_error": 0.075, "cells": 128, "mean_from_the_stack_with_no_layer": -0.387}, "r2SCAN": {"vacuum_step_hafnia_less_silica_eV": -1.071, "slab_gap_eV": 2.326, "highest_filled_state_shares": {"Si": 0.05, "O": 0.94, "Hf": 0.0, "Ti": 0.0, "Li": 0.02}, "lowest_empty_state_shares": {"Si": 0.0, "O": 0.23, "Hf": 0.06, "Ti": 0.7, "Li": 0.0}, "threshold_shift_V": -0.455, "largest_force_left_eV_per_angstrom": 0.368, "dopants": {"Li": {"effective_coordination_number": 2.92, "oxygen_bond_angstrom": 1.929, "share_of_its_oxygens_on_Si": 0.42, "share_of_its_oxygens_on_Hf": 0.67}, "Ti": {"effective_coordination_number": 4.08, "oxygen_bond_angstrom": 1.853, "share_of_its_oxygens_on_Si": 0.29, "share_of_its_oxygens_on_Hf": 0.57}}, "Si_O_Si_bridges": 44, "oxygens_on_one_Si": 8, "O_O_bonds": 0}, "structure_from_the_learned_potentials": {"cell_angstrom": [10.5, 10.5, 28.0], "elements": "Si Si O O Si O Si O Si Si O O O O O O Si O O Si O O Si O O O O O Si O O O O Si O O Si Si O O Si O Si Si O O Si Si O O O O O O Si O O O O O O O Si O O Si O Si Si O O Si O O O Hf Hf O Hf Hf O Hf Hf O O O O O O Hf O O O O O O O O O Hf Hf O O O Hf Hf O O O Hf O O O O Hf O Hf O O Hf Hf O Hf Hf Hf Hf O O O O O Hf O Hf O O O O O Hf O O O Hf Ti O Ti O O Li Ti O Li O Li O Li O Ti O O O", "tags": "101011110001111000100001101100000001100111100011101010011100011000010001112212221112122122111221222121121112122221211122121121211122221121211122111111111111111111", "positions_angstrom": [[1.208, 4.386, 11.748], [3.743, 7.962, 6.089], [10.198, 7.598, 14.313], [6.683, 7.696, 7.984], [9.144, 5.527, 11.271], [1.224, 7.732, 9.454], [6.06, 9.587, 11.877], [2.711, 5.609, 9.118], [7.82, 4.75, 7.142], [2.595, 2.684, 7.418], [5.491, 1.182, 6.255], [2.063, 9.993, 11.204], [5.227, 5.867, 12.454], [8.473, 2.372, 13.949], [4.454, 9.424, 12.141], [7.615, 5.301, 8.66], [2.109, 6.927, 8.398], [10.08, 1.79, 8.254], [6.246, 6.802, 10.373], [6.416, 6.373, 8.868], [4.412, 10.348, 8.217], [3.906, 3.559, 7.737], [4.159, 0.345, 6.681], [8.837, 4.036, 10.926], [6.65, 8.209, 12.468], [9.396, 4.462, 6.978], [3.199, 0.944, 13.131], [4.224, 0.994, 10.581], [6.806, 7.455, 6.372], [1.114, 6.364, 7.266], [6.284, 1.548, 8.751], [2.072, 2.208, 8.854], [2.573, 7.153, 5.236], [4.028, 4.717, 8.858], [5.128, 5.672, 8.205], [0.865, 3.618, 10.374], [10.104, 7.954, 9.498], [6.64, 1.864, 7.186], [7.368, 5.939, 6.116], [2.68, 5.117, 11.907], [0.459, 10.212, 11.365], [0.176, 5.638, 11.988], [10.256, 9.24, 14.403], [9.496, 8.738, 6.444], [3.752, 9.564, 5.788], [1.523, 3.654, 6.745], [3.451, 0.125, 11.74], [0.59, 2.217, 9.532], [4.55, 4.244, 10.329], [0.493, 5.216, 5.049], [7.969, 6.051, 12.303], [6.892, 3.44, 6.909], [0.323, 2.541, 15.83], [9.544, 8.254, 8.005], [1.056, 6.641, 5.674], [9.315, 6.71, 10.128], [10.012, 9.228, 10.505], [0.193, 1.207, 10.761], [3.296, 7.754, 7.653], [2.926, 1.389, 6.527], [8.011, 1.134, 6.788], [0.144, 10.0, 12.948], [4.26, 4.689, 11.87], [10.473, 7.84, 5.491], [5.292, 7.533, 5.756], [9.605, 1.288, 6.76], [10.063, 10.273, 6.379], [5.295, 0.449, 9.449], [0.107, 3.94, 6.041], [7.954, 8.522, 5.902], [10.096, 2.412, 5.652], [6.54, 6.69, 11.949], [0.394, 2.54, 19.137], [8.305, 5.903, 18.875], [1.784, 4.056, 21.134], [8.504, 0.555, 22.516], [6.685, 2.331, 17.57], [4.503, 7.561, 20.941], [3.257, 0.557, 22.526], [5.918, 2.307, 21.416], [3.087, 9.318, 18.953], [1.625, 9.311, 17.434], [7.472, 0.775, 14.502], [9.755, 4.059, 20.93], [8.318, 2.245, 18.878], [9.754, 0.558, 20.934], [4.553, 2.31, 22.892], [5.565, 9.26, 19.361], [4.503, 0.561, 20.938], [0.671, 5.807, 21.416], [5.796, 0.546, 17.437], [5.701, 7.427, 17.333], [5.625, 2.375, 19.316], [9.752, 7.558, 20.931], [1.784, 7.559, 21.136], [4.538, 3.454, 12.87], [9.802, 2.31, 22.89], [7.362, 9.308, 22.94], [7.361, 5.803, 22.945], [4.327, 0.436, 18.797], [5.918, 9.307, 21.418], [5.661, 1.712, 14.965], [3.151, 2.181, 19.002], [2.111, 2.308, 22.951], [9.498, 7.625, 18.857], [9.416, 0.511, 18.863], [3.15, 5.851, 19.054], [2.112, 9.308, 22.951], [8.41, 9.303, 18.516], [3.256, 7.557, 22.528], [7.033, 0.557, 21.124], [4.503, 4.065, 20.94], [1.783, 0.557, 21.138], [5.476, 4.063, 17.299], [0.671, 2.307, 21.42], [0.324, 0.518, 17.533], [6.734, 5.754, 17.546], [5.648, 5.731, 19.304], [9.803, 9.304, 22.89], [8.507, 7.554, 22.517], [9.466, 4.137, 18.785], [7.36, 2.305, 22.939], [1.72, 2.112, 17.544], [4.292, 7.608, 18.789], [0.67, 9.306, 21.419], [1.679, 5.891, 17.608], [7.034, 4.057, 21.126], [0.409, 9.17, 19.256], [8.162, 1.519, 16.327], [10.394, 4.811, 17.13], [7.03, 7.555, 21.132], [3.256, 4.057, 22.527], [9.802, 5.805, 22.887], [8.506, 4.055, 22.515], [0.402, 5.852, 19.311], [2.489, 4.037, 17.448], [4.553, 5.808, 22.902], [1.15, 3.458, 13.085], [2.11, 5.808, 22.947], [4.128, 4.04, 18.867], [9.729, 4.643, 14.688], [8.015, 3.966, 16.986], [4.555, 9.31, 22.896], [5.916, 5.805, 21.424], [4.16, 2.226, 14.124], [2.852, 0.476, 17.093], [9.804, 6.291, 15.664], [1.021, 9.601, 15.363], [2.784, 2.747, 15.186], [1.092, 6.647, 13.443], [9.068, 3.098, 15.582], [6.209, 9.871, 10.266], [6.626, 9.243, 17.807], [6.732, 0.291, 12.697], [8.493, 2.75, 12.06], [8.186, 6.585, 16.226], [1.799, 0.612, 14.523], [0.143, 7.476, 17.162], [1.243, 3.923, 14.853], [2.765, 7.583, 17.222], [8.796, 9.809, 14.776], [1.55, 5.648, 15.282]]}, "structure_after_r2SCAN": {"cell_angstrom": [10.5, 10.5, 28.0], "elements": "Si Si O O Si O Si O Si Si O O O O O O Si O O Si O O Si O O O O O Si O O O O Si O O Si Si O O Si O Si Si O O Si Si O O O O O O Si O O O O O O O Si O O Si O Si Si O O Si O O O Hf Hf O Hf Hf O Hf Hf O O O O O O Hf O O O O O O O O O Hf Hf O O O Hf Hf O O O Hf O O O O Hf O Hf O O Hf Hf O Hf Hf Hf Hf O O O O O Hf O Hf O O O O O Hf O O O Hf Ti O Ti O O Li Ti O Li O Li O Li O Ti O O O", "tags": "101011110001111000100001101100000001100111100011101010011100011000010001112212221112122122111221222121121112122221211122121121211122221121211122111111111111111111", "positions_angstrom": [[1.114, 4.415, 11.679], [3.743, 7.962, 6.089], [9.778, 7.627, 13.963], [6.683, 7.696, 7.984], [9.126, 5.61, 11.285], [1.211, 7.728, 9.456], [5.822, 9.556, 11.93], [2.719, 5.619, 9.13], [7.82, 4.75, 7.142], [2.595, 2.684, 7.418], [5.491, 1.182, 6.255], [1.877, 10.081, 11.177], [5.161, 5.837, 12.44], [8.319, 2.257, 13.928], [4.211, 9.28, 11.961], [7.615, 5.301, 8.66], [2.109, 6.927, 8.398], [10.08, 1.79, 8.254], [6.19, 6.817, 10.363], [6.416, 6.373, 8.868], [4.412, 10.348, 8.217], [3.906, 3.559, 7.737], [4.159, 0.345, 6.681], [8.898, 4.095, 10.996], [6.489, 8.212, 12.499], [9.396, 4.462, 6.978], [3.146, 0.86, 13.118], [4.128, 0.983, 10.563], [6.806, 7.455, 6.372], [1.114, 6.364, 7.266], [6.284, 1.548, 8.751], [2.072, 2.208, 8.854], [2.573, 7.153, 5.236], [4.028, 4.717, 8.858], [5.128, 5.672, 8.205], [0.845, 3.735, 10.239], [10.095, 7.989, 9.485], [6.64, 1.864, 7.186], [7.368, 5.939, 6.116], [2.66, 4.925, 11.964], [0.284, 10.333, 11.272], [0.202, 5.757, 11.926], [9.937, 9.25, 14.157], [9.496, 8.738, 6.444], [3.752, 9.564, 5.788], [1.523, 3.654, 6.745], [3.315, 0.089, 11.681], [0.572, 2.292, 9.493], [4.56, 4.222, 10.295], [0.493, 5.216, 5.049], [7.904, 6.118, 12.27], [6.892, 3.44, 6.909], [0.05, 2.566, 15.51], [9.544, 8.254, 8.005], [1.056, 6.641, 5.674], [9.257, 6.797, 10.15], [9.94, 9.355, 10.328], [0.084, 1.367, 10.758], [3.296, 7.754, 7.653], [2.926, 1.389, 6.527], [8.011, 1.134, 6.788], [-0.243, 10.099, 12.777], [4.259, 4.626, 11.829], [10.473, 7.84, 5.491], [5.292, 7.533, 5.756], [9.605, 1.288, 6.76], [10.063, 10.273, 6.379], [5.268, 0.473, 9.468], [0.107, 3.94, 6.041], [7.954, 8.522, 5.902], [10.096, 2.412, 5.652], [6.455, 6.705, 11.942], [-0.446, 2.472, 18.803], [7.533, 5.919, 18.463], [0.999, 4.02, 20.77], [7.718, 0.518, 22.151], [5.979, 2.334, 17.181], [3.717, 7.524, 20.576], [2.472, 0.521, 22.161], [5.133, 2.27, 21.051], [2.397, 9.307, 18.616], [0.959, 9.236, 17.189], [7.268, 0.771, 14.54], [8.969, 4.023, 20.565], [7.475, 2.404, 18.7], [8.968, 0.521, 20.569], [3.768, 2.274, 22.527], [4.833, 9.213, 18.996], [3.718, 0.524, 20.573], [-0.115, 5.771, 21.051], [5.14, 0.495, 17.113], [4.968, 7.416, 16.951], [4.844, 2.348, 18.903], [8.966, 7.522, 20.566], [0.998, 7.522, 20.771], [4.697, 3.329, 12.673], [9.016, 2.273, 22.525], [6.576, 9.272, 22.575], [6.575, 5.766, 22.58], [3.655, 0.429, 18.447], [5.132, 9.271, 21.053], [5.579, 2.0, 15.044], [2.395, 2.164, 18.761], [1.325, 2.271, 22.586], [8.758, 7.646, 18.498], [8.556, 0.662, 18.361], [2.392, 5.76, 18.722], [1.326, 9.271, 22.586], [7.71, 9.316, 18.178], [2.47, 7.521, 22.163], [6.247, 0.52, 20.76], [3.718, 4.028, 20.576], [0.998, 0.521, 20.773], [4.764, 4.08, 16.931], [-0.115, 2.27, 21.055], [-0.315, 0.415, 17.297], [5.996, 5.756, 17.121], [4.896, 5.721, 18.912], [9.017, 9.267, 22.526], [7.721, 7.517, 22.152], [8.63, 4.153, 18.509], [6.574, 2.268, 22.574], [0.969, 2.041, 17.366], [3.574, 7.546, 18.437], [-0.116, 9.27, 21.054], [0.942, 5.805, 17.295], [6.248, 4.021, 20.761], [-0.233, 8.95, 18.906], [7.769, 1.339, 16.475], [9.656, 4.605, 16.795], [6.244, 7.518, 20.767], [2.47, 4.02, 22.162], [9.016, 5.768, 22.522], [7.721, 4.018, 22.15], [-0.385, 5.786, 18.941], [1.797, 3.94, 17.02], [3.767, 5.771, 22.537], [0.776, 3.429, 12.931], [1.324, 5.771, 22.582], [3.42, 3.999, 18.495], [9.1, 4.724, 14.337], [7.308, 3.941, 16.577], [3.769, 9.273, 22.532], [5.13, 5.768, 21.058], [4.155, 2.22, 13.93], [2.209, 0.502, 16.75], [9.123, 6.394, 15.251], [0.735, 9.464, 15.099], [2.829, 3.068, 14.768], [0.882, 6.707, 13.482], [8.736, 3.377, 15.416], [6.166, 9.946, 10.37], [5.906, 9.212, 17.473], [6.198, 0.258, 12.93], [9.158, 2.823, 12.25], [7.481, 6.6, 15.781], [2.017, 0.293, 14.8], [-0.581, 7.37, 16.787], [1.157, 3.829, 14.71], [2.053, 7.49, 16.95], [8.535, 9.783, 14.719], [0.997, 5.612, 15.074]]}, "run_times": ["melt and quench of 2 cells with the learned potential PET-MAD, 64 runs (162 atoms): 2,114 to 5,623 s each on 4 vCPUs (AMD EPYC, Intel Xeon).", "r²SCAN relaxation, 128 runs (162 atoms): 72 to 1,006 s each on 16 vCPUs (AMD EPYC, Intel Xeon).", "HSE06 single point, 4 runs (162 atoms): 407 to 1,090 s each on 16 vCPUs (AMD EPYC, Intel Xeon)."]}